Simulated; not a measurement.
{"formula": "FeSi64", "space_group": "P-43m", "property": "a calculation that gave no result", "of": {"calculation": "the electrons' response", "settings": {"functional": "hse06"}}, "method": {"name": "the electrons' response in HSE06, for the crystal as relaxed in r²SCAN", "program": "dft"}, "notes": ["The remaining notes are on the crystal's structure and ground state.", "r²SCAN puts the magnetic metals Cr, Fe and Co too low in energy beside many of their compounds, so one that has been made can seem unstable, most of all where that element is among its competing phases.", "In an intermetallic compound, boride, carbide or silicide of a transition metal, the gap in r²SCAN can be too wide as well as too narrow.", "r²SCAN can choose the wrong magnetic order, or give one to a crystal that really has none."], "structure": {"cell": {"a": 10.889}, "sites": [["Fe", "1a", 0, 0, 0], ["Si", "4e", 0.1267, 0.1267, 0.1267], ["Si", "4e", 0.2511, 0.2511, 0.2511], ["Si", "4e", 0.6249, 0.6249, 0.6249], ["Si", "4e", 0.7498, 0.7498, 0.7498], ["Si", "6f", 0.2505, 0, 0], ["Si", "6g", 0.25, 0.5, 0.5], ["Si", "12h", 0.2496, 0.5, 0], ["Si", "12i", 0.1252, 0.1252, 0.6255], ["Si", "12i", 0.3752, 0.3752, 0.1245]], "relaxed_in": "r²SCAN", "starting_structure": "a calculated one from the Open Quantum Materials Database"}, "ground_state": {"method": "r²SCAN", "program": "dft", "energy_above_hull_meV_per_atom": 37, "magnetic_order": "antiferromagnetic"}, "notes_on_the_results": {"notes": ["This cell's response would need more memory than we allow."]}, "run_times": {"this_calculation": ["HSE06 single point (130 atoms, 4 k-points, spin-polarised): 3.5 min on 16 vCPUs (AMD EPYC).", "HSE06 DFPT permittivity and Born charges with their ground state, out of memory (130 atoms, 4 k-points, spin-polarised): 1.8 h on 32 vCPUs (AMD EPYC).", "Together these used 59 vCPU-hours."]}}